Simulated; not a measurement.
{"title": "Later ligand exchange, on amorphous SiO₂ with 4.1 OH per nm²: first Sn(tBu)(NMe₂)₃ binds at O–H and loses NMe₂ as HNMe₂; and in this step the grafted group loses NMe₂ as HNMe₂ to another O–H", "sort": "later ligand exchange", "process": "Steps of this sort occur in a precursor's half-cycle of atomic layer deposition. These molecules and this surface are one of many combinations that were calculated for comparison, and need not be a working process.", "equation": "O–H* + O–Sn(tBu)(NMe₂)₂* → (O)₂Sn(tBu)(NMe₂)* + HNMe₂", "notation": "A star marks what is bound to the surface. The atoms before a grafted atom count the surface's hydrogens that its ligands have taken, and it may be bonded to more. tBu is tert-butyl and NMe₂ is dimethylamido.", "surface": "amorphous SiO₂ with 4.1 OH per nm², carrying the product of O–H* + Sn(tBu)(NMe₂)₃ → O–Sn(tBu)(NMe₂)₂* + HNMe₂. Its Sn atom is bonded to one O of the face's own", "molecules": ["Sn(tBu)(NMe₂)₃, (tert-butyl)tris(dimethylamido)tin", "HNMe₂, dimethylamine"], "series": [{"series": "on several surfaces: first Sn(tBu)(NMe₂)₃ binds at X–H and loses NMe₂ as HNMe₂; and in this step the grafted group loses NMe₂ as HNMe₂ to another X–H", "what_changes": "the surface", "here": "amorphous SiO₂ with 4.1 OH per nm²"}, {"series": "on amorphous SiO₂ with 4.1 OH per nm²: first a precursor of Sn binds at O–H and loses NMe₂ as HNMe₂; and in this step the grafted group loses NMe₂ as HNMe₂ to another O–H", "what_changes": "the rest of the precursor", "here": "Sn(tBu)(NMe₂)₃"}], "method": {"slab": "The slab was cut from a glass that the learned potential PET-MAD-S 1.6 quenched from the melt, and that r²SCAN+rVV10 relaxed to zero stress. Its lower part is held, and the cut bonds there are capped with H or OH. That potential chose which silanols to condense, and annealed the top, and r²SCAN+rVV10 then chose among several forms. This is one patch of 1.5 nm² of one glass, whose sites differ from each other and from other patches'. It has strained small rings, and hollows about 5 Å deep. The first exchange was kept to silanols with another Si's within 3.2 Å, so that a second is in reach. For this record DFT relaxed all but the 34 held atoms of the slab's 132 (SnSi₂₉C₈H₃₂N₂O₆₀), in a periodic cell of 12.05 by 12.04 Å at 91° (1.45 nm²) that is 27.5 Å high. Any DFT that went into making the slab beforehand, as for its lattice constants, was done in our DFT code, another plane-wave PAW code.", "dft": "Plane-wave PAW DFT in VASP 6.6.1, with a cutoff of 500 eV, the Γ point alone, Gaussian smearing of 0.01 eV and a dipole correction. Each gas is one molecule in a box, at the same cutoff. The PAW datasets are VASP's C_GW_new, H_GW, N_GW_new, O_GW_new, Si and Sn_d, whose projectors are applied in real space on slabs. Structures were converged on r²SCAN+rVV10's own forces, to 0.03 eV/Å unless a doubt says otherwise, by our optimiser, in which a learned potential only chooses the next point. Each energy is then a single point from a fresh start, with its total moment held at a whole number. Where a closed shell on a slab had orbitals that polarise easily, or a narrow gap, a start with opposed moments was tried too, and a triplet if that won, if the gap was narrow or, in r²SCAN+rVV10, if one atom had filled and empty levels close together. A molecule with a small gap was tried at other total moments. Other methods began from r²SCAN+rVV10's moments, and on a slab kept an open shell's total. The lowest state is given, and that search can miss a lower one. The values in HSE06-D3(BJ), rev-vdW-DF2 and RPBE are such single points on r²SCAN+rVV10's structures, and not those methods' own minima or saddles. RPBE has no dispersion term, so can put a state that dispersion binds, as it does a large adsorbed molecule, far too high. Short launches in RPBE start each run, seed its spins, and print the charges of r²SCAN+rVV10's orbitals, which they then hold still. Their energies and forces, of which VASP can warn, aren't used.", "search": "Paths were searched with the potential PET-MAD (PET-MAD-S 1.6, learned from r²SCAN without spin), with D3(BJ) added. From 4 choices of reacting atoms it relaxed 224 poses with the bonds half made, tried to climb from 33 of them to saddles, and drove the bonds from 20 other starts, and found 43 paths, repeats included. A second learned potential made 163 further searches for saddles. The path that is given began as the second potential's proposal. 9 of the lowest paths were then tried in DFT. The record gives one that runs downhill from the gas if there is one, and otherwise the lowest, preferring those without side reactions. Each saddle has a negative curvature in DFT, and was followed down on both sides. A lower path, or another reaction altogether, may exist.", "clusters": "A value “on a cluster” is the slab's in HSE06-D3(BJ), plus the named method's less HSE06-D3(BJ)'s on C3H16N2O2SiSn, which is cut from each structure around the reacting atoms, with H on its 9 cut bonds. A gas is its own cluster. Those runs are PySCF's, all-electron and scalar-relativistic (X2C), with density fitting and no counterpoise correction. The functionals are in x2c-TZVPPall with added diffuse functions, and the VV10 and rVV10 terms are evaluated on densities that were converged without them. CCSD(T) is on restricted Hartree–Fock orbitals in x2c-TZVPPall, with a frozen core, and without the empty natural orbitals that MP2 and HSE06 hardly fill. MP2 adds those orbitals and the step to x2c-QZVPPall with diffuse functions, without extrapolating. Whatever the cluster leaves out, such as most of a molecule's binding by dispersion, stays the hybrid's. As a test of the cut, the change from r²SCAN+rVV10 to HSE06-D3(BJ) in the reaction energy differs by 0.05 eV between cluster and slab, or 12% of that value. In six other cases, ωB97M-V's values on a cluster lay a mean 0.07 eV (6%) from its values on the whole slab in our DFT code, mostly binding more, and 0.19 eV (25%) for one adsorption.", "zero_point_terms": "They are harmonic, from the vibrations of 16 atoms at and around the reacting bonds, with all the others held. Each is for r²SCAN+rVV10's own states, and needn't suit a method whose value is between others. DFT's are from central differences of 0.03 Å, which soften the turning of an X–H, so that a free H₂'s or HF's reads up to about 200i cm⁻¹. "}, "known_errors": ["This sort of step missed our check against measurements. Against 4 measured apparent activation energies, of silanes with silica's OH and of water with Al–CH₃, with zero-point terms added, r²SCAN+rVV10 was off by 0.27 eV on average (31% of their mean size), and too low in 2. On the same structures the error was 0.26 eV (30%) in HSE06-D3(BJ), 0.28 eV (33%) in rev-vdW-DF2, 0.48 eV (56%) in RPBE. Of 5 differences over 0.3 eV between those cases, r²SCAN+rVV10 had the right sign in 3, and was off by 0.45 eV (55%) on average. One reference was measured in supercritical CO₂, and one is our slope through two measured rates. No barrier of a metal precursor, or on a nitride, was checked. As a rough test of energies, one molecule's ligand exchanges in r²SCAN+rVV10 released this share of a whole cycle's measured heat, which includes the film's condensation: 72% for Al₂O₃. These checks, and any counts of repeated searches, are from calculations in our DFT code, another code. On our DFT code's structures for 81 cases, VASP's barriers and energies differed from that code's by a mean 0.016 eV in r²SCAN+rVV10 (1.4% of their mean size), by 0.009 eV or less in HSE06-D3(BJ) and RPBE (under 1%), and by 0.031 eV in rev-vdW-DF2 (3%). In the 38 quickest of 64 cases that were repeated whole, r²SCAN+rVV10's values differed by a median 0.013 eV (1%). But three of those searches ended with another path or site, and had values up to fourfold, or 1.5 eV, apart.", "In 97 random steps of this kind, searched with one potential, a second search with twice the tries found a path more than 0.1 eV lower, or one with no barrier, in 16, where barriers averaged 0.9 eV. Three slower ones hadn't ended, and neither search can find a mechanism that wasn't among its routes.", "In our DFT code, a finer k-mesh moved barriers and reaction energies by under 0.01 eV on average (under 1%), and by 0.17 eV at most.", "Energies are electronic ones, extrapolated to no smearing, with no zero-point, thermal or entropy terms and no spin–orbit coupling. They hold for this slab and coverage, and the slab's size wasn't varied for this case."], "doubts": ["Some of these results are doubtful; see the notes after them."], "reacting_bonds": {"site_and_mechanism": "at an OH bonded to one Si, with that group's own hydrogen", "bonds_to_form": ["H97–N125", "Sn101–O96"], "bonds_to_break": ["O96–H97"], "bonds_free_to_break_or_stay": ["Sn101–N125"]}, "outcome": "Two saddles were found on the path. The path's largest rise is from the path's end to the products apart.", "values": [{"quantity": "barrier", "definition": "The energy of saddle 2 less that of the surface before the step. It's the path's largest rise from a minimum to a later saddle. The path itself starts 0.51 eV above the latter, and no barrier between those two was calculated. In ωB97M-V on a cluster, another of the path's saddles or minima gives a larger value, which is the one given.", "eV": null}, {"quantity": "reverse barrier", "definition": "The energy of saddle 2 less that of the path's end. It's the largest such rise on the way back from the path's end. In ωB97M-V on a cluster, another of the path's saddles or minima gives a larger value, which is the one given.", "eV": null}, {"quantity": "largest rise", "definition": "Each method's own largest rise from one state to a later one, between the reactants and the products, among the states that it calculated. In r²SCAN+rVV10 it's from the path's end to the products apart.", "eV": null}, {"quantity": "reaction energy", "definition": "The energy of the products apart less that of the surface before the step. It's negative where the step releases energy. The surface after was relaxed from this path's end, and may not be in its lowest form.", "eV": {"r²SCAN+rVV10": 0.38, "CCSD(T) on a cluster": 0.44, "HSE06-D3(BJ)": 0.45, "rev-vdW-DF2": 0.42, "RPBE": -0.3, "ωB97M-V on a cluster": 0.43}, "agreement": "The slab's 3 methods with dispersion agree on the sign, and span 0.07 eV, or 18% of r²SCAN+rVV10's value. RPBE, without dispersion, has the opposite sign to r²SCAN+rVV10.", "zero_point_term_to_add_eV": {"r²SCAN+rVV10": -0.04}}, {"quantity": "reaction energy to the lowest product found", "definition": "The same equation's energy, to the lowest product of a separate search over sites and conformers, which a learned potential proposed and DFT relaxed. No path to that product was calculated. This case's series take this value. Its route or site, before it relaxed: at an OH bonded to one Si, with that group's own hydrogen. In it O96 is bonded to Si72 and Sn101; Sn101 is bonded to O100, O96, N125 and C103.", "eV": {"r²SCAN+rVV10": 0.32, "HSE06-D3(BJ)": 0.38, "rev-vdW-DF2": 0.36, "RPBE": -0.36}, "agreement": "The slab's 3 methods with dispersion agree on the sign, and span 0.06 eV, or 19% of r²SCAN+rVV10's value. RPBE, without dispersion, has the opposite sign to r²SCAN+rVV10."}, {"quantity": "reaction energy before anything leaves", "definition": "The energy of the path's end less that of the surface before the step.", "eV": {"r²SCAN+rVV10": -0.48, "CCSD(T) on a cluster": -0.34, "HSE06-D3(BJ)": -0.29, "rev-vdW-DF2": -0.34, "RPBE": -0.26, "ωB97M-V on a cluster": -0.35}, "agreement": "The slab's 3 methods with dispersion agree on the sign, and span 0.19 eV, or 40% of r²SCAN+rVV10's value. RPBE, without dispersion, has the same sign as r²SCAN+rVV10.", "zero_point_term_to_add_eV": {"r²SCAN+rVV10": 0.06}}, {"quantity": "desorption energy of what leaves", "definition": "The energy of the products apart less that of the path's end. It includes the surface's relaxation afterwards, and no barrier to it was searched for.", "eV": {"CCSD(T) on a cluster": 0.78, "HSE06-D3(BJ)": 0.74, "rev-vdW-DF2": 0.76, "RPBE": -0.04, "ωB97M-V on a cluster": 0.79}, "zero_point_term_to_add_eV": {"r²SCAN+rVV10": -0.1}}], "notes": ["The first search's path had its top at +0.56 eV from the surface before the step in r²SCAN+rVV10, and a saddle at which none of the step's bonds was clearly changing. So the search was repeated from another seed. That gave a path whose saddles and end reach +0.55 eV, and whose last energy, with any further reactions, is +0.38 eV. It was less sound or not clearly better, so this record gives the first. The first's last energy is +0.38 eV.", "No rate is given, since the barrier or the vibrations that were calculated don't support one.", "HSE06-D3(BJ)'s exact exchange is on VASP's coarser grid (PRECFOCK = Fast). "], "states": {"about": "All of these are r²SCAN+rVV10's, unless a key names another method. An atom's number is its place in the cell, and a bonded neighbour is any atom within about 1.3 times the sum of the covalent radii, which at a saddle can be a mere contact. Energies count from the surface before the step, with any arriving gas far away. An imaginary wavenumber is from DFT's curvature along a direction that the optimiser's model gave, so its size is roughly a lower limit. A slab's gap and edges are those of the whole thin slab at its k-points, surface states and underside included, so they aren't the material's own. Where a molecule has no bound empty level, its LUMO is a state of its box. The dipole is the whole cell's, and is positive where its positive end is on top. Bader's charges are from VASP's smooth valence density, in basins that critic2 found, and in tests lay up to 0.23 e from those of our DFT code (about 6% of Si's, and 10% of H's). ", "in_order": [{"state": "the surface before the step", "is": "a minimum", "energy_eV": 0.0, "lengths_Å": {"H97–N125": 3.61, "Sn101–O96": 4.45, "O96–H97": 0.98, "Sn101–N125": 2.08}, "bonded_neighbours_Å": {"O96": "H97 0.98, Si72 1.63", "H97": "O96 0.98", "Sn101": "N116 2.01, N125 2.08, O100 2.03, C103 2.20", "N125": "C126 1.47, C124 1.47, Sn101 2.08"}, "bader_charges_e": {"O96": -1.49, "H97": 0.68, "Sn101": 1.92, "N125": -1.23}, "gap_eV": {"r²SCAN+rVV10": 3.67, "HSE06-D3(BJ)": 4.68}, "band_edges_from_the_vacuum_eV": {"r²SCAN+rVV10": {"highest_filled": -5.04, "lowest_empty": -1.37}, "HSE06-D3(BJ)": {"highest_filled": -5.67, "lowest_empty": -0.99}}, "dipole_e_Å": 0.25}, {"state": "the path's start", "is": "a minimum", "energy_eV": 0.51, "lengths_Å": {"H97–N125": 1.57, "Sn101–O96": 3.79, "O96–H97": 1.05, "Sn101–N125": 2.1}}, {"state": "saddle 1", "is": "a saddle", "energy_eV": 0.51, "lengths_Å": {"H97–N125": 1.37, "Sn101–O96": 3.72, "O96–H97": 1.14, "Sn101–N125": 2.12}, "angles_deg": {"O96–H97–N125": 172, "Sn101–N125–H97": 103, "H97–O96–Sn101": 29, "N125–Sn101–O96": 40}, "imaginary_wavenumber_per_cm": 230, "bonded_neighbours_Å": {"O96": "H97 1.14, Si72 1.59", "H97": "O96 1.14", "Sn101": "O100 1.99, N116 2.01, N125 2.12, C103 2.20", "N125": "C126 1.47, C124 1.47, Sn101 2.12"}, "bader_charges_e": {"O96": -1.5, "H97": 0.61, "Sn101": 1.93, "N125": -1.21}, "gap_eV": {"r²SCAN+rVV10": 3.67, "HSE06-D3(BJ)": 4.71}, "dipole_e_Å": 0.42}, {"state": "intermediate 1", "is": "a minimum", "energy_eV": 0.45, "lengths_Å": {"H97–N125": 1.1, "Sn101–O96": 3.72, "O96–H97": 1.47, "Sn101–N125": 2.17}}, {"state": "saddle 2", "is": "a saddle", "lengths_Å": {"Sn101–O96": 3.2, "O96–H97": 1.89, "Sn101–N125": 2.2}, "angles_deg": {"O96–H97–N125": 134, "Sn101–N125–H97": 99, "H97–O96–Sn101": 54, "N125–Sn101–O96": 57}, "bonded_neighbours_Å": {"O96": "Si72 1.57", "H97": "N125 1.03", "Sn101": "O100 1.96, N116 2.02, N125 2.20, C103 2.21"}, "bader_charges_e": {"O96": -1.54, "Sn101": 1.94, "N125": -1.26}, "gap_eV": {"r²SCAN+rVV10": 3.4, "HSE06-D3(BJ)": 4.44}, "dipole_e_Å": 0.77}, {"state": "the path's end", "is": "a minimum", "energy_eV": -0.48, "lengths_Å": {"H97–N125": 1.02, "Sn101–O96": 2.06, "O96–H97": 2.71, "Sn101–N125": 2.53}, "bonded_neighbours_Å": {"O96": "Si72 1.62, Sn101 2.06", "H97": "N125 1.02", "Sn101": "O100 2.05, O96 2.06, N116 2.09, N125 2.53, C103 2.22", "N125": "H97 1.02, C124 1.47, C126 1.48, Sn101 2.53"}, "bader_charges_e": {"O96": -1.47, "H97": 0.48, "Sn101": 2.03, "N125": -1.2}, "gap_eV": {"r²SCAN+rVV10": 3.94, "HSE06-D3(BJ)": 4.91}, "dipole_e_Å": 0.58}, {"state": "the surface after the step", "is": "a minimum", "lengths_Å": {"Sn101–O96": 2.02}, "bonded_neighbours_Å": {"O96": "Si72 1.63, Sn101 2.02", "Sn101": "O100 1.98, O96 2.02, N116 2.07, C103 2.20"}, "bader_charges_e": {"O96": -1.46, "Sn101": 2.0}, "gap_eV": {"r²SCAN+rVV10": 3.77, "HSE06-D3(BJ)": 4.76}, "band_edges_from_the_vacuum_eV": {"r²SCAN+rVV10": {"highest_filled": -5.74, "lowest_empty": -1.97}, "HSE06-D3(BJ)": {"highest_filled": -6.38, "lowest_empty": -1.62}}, "dipole_e_Å": 0.37}, {"state": "the leaving gas", "is": "a molecule of C₂H₇N", "lengths_Å": {"H97–N125": 1.01}, "bonded_neighbours_Å": {"H97": "N125 1.01", "N125": "H97 1.01, C126 1.45, C124 1.45"}, "bader_charges_e": {"H97": 0.4, "N125": -1.14}, "homo_lumo_gap_eV": {"r²SCAN+rVV10": 5.13, "HSE06-D3(BJ)": 5.61}}]}, "structures": {"about": "Positions in Å of the reacting groups and the atoms that hold them, with the vacuum along +z. The slab is periodic in its plane, so two bonded atoms may be printed a cell apart. The minima and saddles are r²SCAN+rVV10's.", "the path's start": "Si72 8.25 6.39 14.77; O96 8.31 5.02 15.60; H97 8.87 4.86 16.48; O100 11.46 5.41 15.89; Sn101 11.31 5.47 17.88; C103 11.26 7.42 18.87; N116 12.91 4.32 18.31; C124 9.77 2.98 17.88; N125 9.49 4.43 17.86; C126 8.48 4.77 18.86; H127 10.46 2.73 17.07; H128 8.84 2.43 17.72; H129 10.21 2.66 18.83; H130 8.78 4.51 19.89; H131 8.24 5.84 18.82; H132 7.56 4.22 18.64", "saddle 1": "Si72 8.25 6.37 14.77; O96 8.33 5.02 15.61; H97 8.88 4.83 16.59; O100 11.46 5.43 15.92; Sn101 11.21 5.62 17.89; C103 11.04 7.62 18.77; N116 12.76 4.50 18.51; C124 9.71 3.08 17.92; N125 9.40 4.52 17.83; C126 8.34 4.89 18.78; H127 10.41 2.80 17.12; H128 8.79 2.51 17.78; H129 10.16 2.82 18.88; H130 8.62 4.70 19.82; H131 8.08 5.94 18.66; H132 7.44 4.29 18.56", "saddle 2": "Si72 8.22 6.37 14.78; O96 8.32 5.13 15.74; H97 8.98 3.82 16.94; O100 11.35 5.38 15.87; Sn101 10.78 5.46 17.75; C103 10.24 7.38 18.70; N116 12.42 4.62 18.59; C124 9.90 2.52 18.26; N125 9.32 3.83 17.91; C126 8.14 4.16 18.73; H127 10.70 2.27 17.56; H128 9.12 1.76 18.18; H129 10.29 2.55 19.28; H130 8.44 4.27 19.78; H131 7.69 5.08 18.35; H132 7.41 3.35 18.64", "the path's end": "Si72 8.30 6.49 14.75; O96 8.41 5.20 15.73; H97 7.27 3.76 17.72; O100 11.21 5.39 15.93; Sn101 9.74 5.00 17.29; C103 10.22 6.68 18.66; N116 10.48 3.07 17.56; C124 7.31 3.97 19.74; N125 7.50 4.51 18.38; C126 6.53 5.60 18.14; H127 8.03 3.18 19.95; H128 6.30 3.57 19.85; H129 7.44 4.77 20.47; H130 6.73 6.41 18.84; H131 6.61 5.98 17.13; H132 5.51 5.24 18.32"}, "notes_on_the_results": {"doubts": ["The path's start lies 0.51 eV above the surface before the step. No path up to it was converged, so a higher saddle may lie there.", "At saddle 2 none of the step's own bonds is clearly forming or breaking: each is either well beyond a bond's length or little changed by the unstable mode, in which H97 moves most. So it's either a very loose saddle or that of another motion on the way, such as a group's turning. Values that rest on it are this path's, and a better path may lie lower."]}, "run_times": ["search for the lowest product with the learned potential PET-MAD and D3(BJ), 2 runs (132 to 142 atoms): 623 to 1,133 s each on 16 vCPUs (AMD EPYC, Intel Xeon).", "first guesses at the step's saddles with the learned potential PET-MAD and D3(BJ), 3 runs (132 to 142 atoms): 909 to 1,112 s each on 16 vCPUs (AMD EPYC).", "relaxations with a learned potential, and not DFT, 2 runs (122 to 132 atoms): 9 to 61 s each on one shared H100.", "checks of the proposed structures with the learned potential PET-MAD and D3(BJ), 4 runs (132 to 142 atoms): 97 to 382 s each on 8 vCPUs (AMD EPYC, Intel Xeon).", "search for the step's paths with the learned potential PET-MAD and D3(BJ), 2 runs (132 atoms): 7,146 to 8,336 s each on 16 vCPUs (AMD EPYC).", "searches for saddles and their ends with a learned potential, and not DFT, 6 runs (132 atoms): 27 to 299 s each on one shared H100.", "single points of a molecule or a capped cluster in HSE06-D3(BJ), ωB97M-V, r²SCAN+rVV10, in a triple-zeta basis, in PySCF, 6 runs (10 to 25 atoms): 40 to 272 s each on 8 vCPUs (AMD EPYC, Intel Xeon).", "CCSD(T) of a molecule or a capped cluster in a triple-zeta basis, with MP2 in a quadruple-zeta one, in PySCF, 5 runs (15 to 25 atoms): 502 to 2,757 s each on 16 vCPUs (AMD EPYC, Intel Xeon).", "CCSD(T) of a molecule or a capped cluster in a triple-zeta basis, with MP2 in a quadruple-zeta one, in PySCF (10 atoms): 24 s on 8 vCPUs (AMD EPYC)."]}